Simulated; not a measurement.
{"material": "amorphous Hf₀.₆La₀.₄O₁.₅₄N₀.₁₇ on GaAs", "family": "amorphous insulators on silicon, germanium and other cubic channels", "design": {"channel": "GaAs", "host": "Hf", "guest": "La", "share": 0.4, "nitrogen": 0.1}, "what": "one periodic stack of amorphous Hf₀.₆La₀.₄O₁.₅₄N₀.₁₇ and GaAs(001), with two interfaces", "formula": "Ga48Hf27La18As40N8O81", "method": "A stack is periodic, with two abrupt interfaces on GaAs(001), and has no native oxide, interlayer, hydrogen or fixed charge. Both of the channel's faces end in Ga. The insulator has just enough extra anions to take the electrons of the faces' cut bonds. The insulator was melted and quenched between the faces by the learned potential PET-MAD, with every mass set to 25 u, under restraints that keep the channel whole, its back bonds free of anions, the anions apart and the film unpolarised. Then r²SCAN relaxed it for up to about eight steps at one k-point, with the channel's inner planes held, and lined up the two sides by the potentials at their atoms. The insulator's edges are medians over 6 cells of the glass alone, which PET-MAD quenched and r²SCAN relaxed. They are from PBE0 with 1/ε∞ of exact exchange, in one snapshot of PET-MAD's zero-point and 300 K vibrations. The channel's edges are HSE06's at r²SCAN's lattice, with the valence edge raised as spin–orbit coupling raises r²SCAN's. The code is our DFT code, but for the channel's lattice and spin–orbit shift and the glass's ε∞, which are VASP's.", "check_against_measurements": {"summary": "This method failed its check, against internal photoemission from one group on 12 channels and photoemission from seven groups on silicon. Between channels, a change in the insulator's conduction edge over the channel's valence edge was 0.68 eV off (root mean square), where 0.5 was allowed and predicting no change gives 0.70. A change of insulator was 0.69 eV off for electrons, against 0.64, and 0.87 for holes, against 0.92. Without silica, both were about twice as far off as predicting no change. Against internal photoemission, the conduction edges of insulators other than silica lay 0.5 eV too low on silicon, on average, and 0.5 eV too high on germanium. Barriers for holes were 0.7 eV too high on average, and Al₂O₃'s and HfO₂'s on silicon 0.9 to 2.3 eV too high. Nine of the alloy channels weren't compared, SiGe among them. The channel's gap, which the barrier for electrons subtracts, is unchecked, as are the density, the permittivity and the bonds.", "properties": {}}, "caveats": ["The potential feels no long-range field, and it sets where the ions near the interface end up, and so the interface's dipole. Melting eight pairs again in r²SCAN moved their mean barriers by up to 0.7 eV, and the standard errors leave that out.", "A stack has a gap if r²SCAN gives it over 0.3 eV at its one k-point. The others are averaged in, and the mean is unsound if they are the majority.", "By our own rule, a cell is partly crystallised if its cations' strongest Bragg peak is over half a perfect crystal's. Glassy ones have 0.15 to 0.4 of it, and some lie between.", "The hybrid's gaps of these glasses can miss those of real films by about 2 eV either way. Silica's is 9.9 eV against a measured 8.9 (Afanas'ev and Stesmans, 2000)."], "this_stack": {"electron_barrier_ev": 1.812, "hole_barrier_ev": 1.796, "r2scan_gap_at_one_k_point_ev": 1.672}, "mean_of_all_stacks": {"electron_barrier_ev": 1.958, "hole_barrier_ev": 1.652, "percent_with_a_gap": 90.0}, "partly_crystallised": false, "strongest_bragg_peak_of_the_cations": 0.227, "mean_atom_of_the_channel_faces": {"bonds_to_insulator_anions": 2.0, "bonds_to_insulator_cations": 0.188, "bonds_along_the_face": 0.0, "share_with_under_four_bonds": 0.062}, "largest_force_left_ev_angstrom": 0.131, "quench_ps": 13.8, "structure_from_learned_potential": {"lattice_angstrom": [[11.336, 0.0, 0.0], [0.0, 11.336, 0.0], [0.0, 0.0, 31.135]], "sites_fractional": [["Ga", 0.0067, 0.031, 0.4471], ["Ga", 0.2587, 0.2446, 0.4513], ["Ga", 0.985, 0.4569, 0.4574], ["Ga", 0.2676, 0.7854, 0.4653], ["Ga", 0.4656, 0.9837, 0.4604], ["Ga", 0.7607, 0.2719, 0.4479], ["Ga", 0.521, 0.537, 0.4546], ["Ga", 0.747, 0.7338, 0.4565], ["As", 0.1334, 0.3771, 0.409], ["As", 0.3785, 0.1174, 0.4066], ["As", 0.1232, 0.8753, 0.4131], ["As", 0.3707, 0.6418, 0.4128], ["As", 0.6214, 0.3883, 0.4085], ["As", 0.8681, 0.1331, 0.4029], ["As", 0.629, 0.8813, 0.4146], ["As", 0.8757, 0.6089, 0.4122], ["Ga", 0.0057, 0.255, 0.3624], ["Ga", 0.2451, 0.9969, 0.3636], ["Ga", 0.9995, 0.746, 0.3666], ["Ga", 0.2565, 0.5089, 0.3651], ["Ga", 0.5008, 0.2503, 0.3636], ["Ga", 0.7456, 0.9958, 0.3633], ["Ga", 0.504, 0.7574, 0.3664], ["Ga", 0.7522, 0.5014, 0.3622], ["As", 0.125, 0.125, 0.3186], ["As", 0.375, 0.375, 0.3186], ["As", 0.125, 0.625, 0.3186], ["As", 0.375, 0.875, 0.3186], ["As", 0.625, 0.125, 0.3186], ["As", 0.875, 0.375, 0.3186], ["As", 0.625, 0.625, 0.3186], ["As", 0.875, 0.875, 0.3186], ["Ga", 0.0, 0.0, 0.2731], ["Ga", 0.25, 0.25, 0.2731], ["Ga", 0.0, 0.5, 0.2731], ["Ga", 0.25, 0.75, 0.2731], ["Ga", 0.5, 0.0, 0.2731], ["Ga", 0.75, 0.25, 0.2731], ["Ga", 0.5, 0.5, 0.2731], ["Ga", 0.75, 0.75, 0.2731], ["As", 0.125, 0.375, 0.2276], ["As", 0.375, 0.125, 0.2276], ["As", 0.125, 0.875, 0.2276], ["As", 0.375, 0.625, 0.2276], ["As", 0.625, 0.375, 0.2276], ["As", 0.875, 0.125, 0.2276], ["As", 0.625, 0.875, 0.2276], ["As", 0.875, 0.625, 0.2276], ["Ga", 0.0, 0.25, 0.1821], ["Ga", 0.25, 0.0, 0.1821], ["Ga", 0.0, 0.75, 0.1821], ["Ga", 0.25, 0.5, 0.1821], ["Ga", 0.5, 0.25, 0.1821], ["Ga", 0.75, 0.0, 0.1821], ["Ga", 0.5, 0.75, 0.1821], ["Ga", 0.75, 0.5, 0.1821], ["As", 0.125, 0.125, 0.1365], ["As", 0.375, 0.375, 0.1365], ["As", 0.125, 0.625, 0.1365], ["As", 0.375, 0.875, 0.1365], ["As", 0.625, 0.125, 0.1365], ["As", 0.875, 0.375, 0.1365], ["As", 0.625, 0.625, 0.1365], ["As", 0.875, 0.875, 0.1365], ["Ga", 0.0054, 0.9968, 0.0907], ["Ga", 0.2538, 0.2438, 0.0934], ["Ga", 0.9979, 0.5025, 0.0912], ["Ga", 0.2491, 0.7479, 0.0888], ["Ga", 0.5065, 0.9965, 0.0908], ["Ga", 0.7494, 0.2462, 0.0912], ["Ga", 0.5059, 0.4968, 0.0901], ["Ga", 0.7493, 0.7486, 0.0892], ["As", 0.1288, 0.3701, 0.0503], ["As", 0.3688, 0.1131, 0.0482], ["As", 0.1247, 0.8734, 0.0402], ["As", 0.3776, 0.6183, 0.0413], ["As", 0.632, 0.3713, 0.0438], ["As", 0.8773, 0.1168, 0.0462], ["As", 0.6408, 0.8853, 0.0409], ["As", 0.8705, 0.6178, 0.0431], ["Ga", 0.9988, 0.2532, 0.0055], ["Ga", 0.2683, 0.9813, 0.9945], ["Ga", 0.9816, 0.7579, 0.9977], ["Ga", 0.2653, 0.4614, 0.0016], ["Ga", 0.4783, 0.2537, 0.0066], ["Ga", 0.8087, 0.9823, 0.9873], ["Ga", 0.4734, 0.7907, 0.0095], ["Ga", 0.7825, 0.4665, 0.9904], ["La", 0.2455, 0.5923, 0.6503], ["La", 0.5793, 0.0439, 0.5607], ["Hf", 0.5072, 0.123, 0.8301], ["O", 0.4827, 0.8749, 0.5819], ["O", 0.8921, 0.6085, 0.6573], ["O", 0.6147, 0.6545, 0.4836], ["O", 0.5476, 0.778, 0.7952], ["O", 0.6734, 0.3906, 0.9498], ["O", 0.3462, 0.7708, 0.6417], ["O", 0.8106, 0.1147, 0.9495], ["N", 0.3849, 0.8737, 0.9707], ["N", 0.289, 0.2697, 0.5132], ["O", 0.1172, 0.8616, 0.6387], ["Hf", 0.9601, 0.1777, 0.9058], ["Hf", 0.9688, 0.7622, 0.6323], ["Hf", 0.4244, 0.3966, 0.8282], ["La", 0.6268, 0.5539, 0.9043], ["O", 0.985, 0.0346, 0.7013], ["O", 0.6696, 0.8866, 0.5244], ["O", 0.0093, 0.7966, 0.8681], ["La", 0.3408, 0.6807, 0.771], ["O", 0.3843, 0.2194, 0.861], ["La", 0.0181, 0.0513, 0.6176], ["O", 0.237, 0.6266, 0.8413], ["La", 0.1181, 0.9688, 0.848], ["O", 0.4236, 0.8415, 0.7215], ["O", 0.2408, 0.4275, 0.602], ["O", 0.4928, 0.0679, 0.7661], ["Hf", 0.571, 0.9143, 0.7529], ["O", 0.0823, 0.6448, 0.5939], ["O", 0.8901, 0.3356, 0.479], ["O", 0.8579, 0.3644, 0.6631], ["O", 0.8081, 0.3478, 0.5762], ["O", 0.3248, 0.5289, 0.7146], ["Hf", 0.9821, 0.615, 0.7229], ["La", 0.2655, 0.8398, 0.5718], ["La", 0.4861, 0.2665, 0.7293], ["O", 0.5032, 0.2437, 0.5721], ["O", 0.0215, 0.237, 0.5588], ["O", 0.6935, 0.2189, 0.4998], ["O", 0.7349, 0.74, 0.8729], ["Hf", 0.0604, 0.8759, 0.7465], ["N", 0.8784, 0.8516, 0.9625], ["O", 0.6326, 0.6346, 0.7045], ["O", 0.6402, 0.9746, 0.8248], ["O", 0.2805, 0.2726, 0.7016], ["Hf", 0.7409, 0.5092, 0.6813], ["O", 0.6342, 0.9078, 0.6896], ["O", 0.8725, 0.3616, 0.7999], ["O", 0.6634, 0.3631, 0.7087], ["O", 0.054, 0.3469, 0.9002], ["Hf", 0.5069, 0.2911, 0.5117], ["La", 0.0635, 0.3601, 0.8239], ["O", 0.6784, 0.4726, 0.8434], ["N", 0.7946, 0.0782, 0.5716], ["O", 0.4875, 0.7047, 0.8879], ["O", 0.8451, 0.8912, 0.6348], ["O", 0.608, 0.919, 0.9214], ["O", 0.075, 0.2694, 0.746], ["O", 0.168, 0.7373, 0.5117], ["O", 0.0833, 0.2185, 0.6489], ["O", 0.9216, 0.3833, 0.9763], ["La", 0.867, 0.2669, 0.7299], ["O", 0.4349, 0.9711, 0.8678], ["O", 0.1637, 0.8134, 0.7998], ["O", 0.4961, 0.2108, 0.6588], ["O", 0.9348, 0.0426, 0.5017], ["O", 0.0596, 0.1734, 0.959], ["O", 0.7621, 0.9181, 0.757], ["La", 0.2538, 0.2657, 0.9184], ["La", 0.3235, 0.2339, 0.6232], ["La", 0.2651, 0.5001, 0.5295], ["O", 0.7821, 0.1584, 0.7924], ["O", 0.1915, 0.0399, 0.5677], ["Hf", 0.7291, 0.3041, 0.8307], ["O", 0.9969, 0.5574, 0.8692], ["La", 0.9996, 0.4134, 0.6159], ["O", 0.8387, 0.5269, 0.7373], ["O", 0.0895, 0.5348, 0.7726], ["N", 0.3952, 0.8621, 0.4935], ["Hf", 0.848, 0.2209, 0.5356], ["O", 0.9685, 0.8373, 0.5682], ["O", 0.3656, 0.346, 0.9796], ["O", 0.6537, 0.4726, 0.6259], ["O", 0.6286, 0.676, 0.5787], ["O", 0.2569, 0.0533, 0.6578], ["O", 0.132, 0.1283, 0.4646], ["Hf", 0.5261, 0.7554, 0.5327], ["O", 0.9597, 0.7224, 0.776], ["O", 0.5324, 0.1581, 0.9579], ["Hf", 0.707, 0.5172, 0.567], ["La", 0.6831, 0.2556, 0.6341], ["N", 0.5567, 0.2856, 0.8031], ["Hf", 0.811, 0.9559, 0.694], ["Hf", 0.8873, 0.7422, 0.9111], ["O", 0.4955, 0.1077, 0.4981], ["Hf", 0.0675, 0.6707, 0.824], ["N", 0.2758, 0.3751, 0.7941], ["Hf", 0.9988, 0.6752, 0.5326], ["Hf", 0.2047, 0.4105, 0.7361], ["Hf", 0.5823, 0.8407, 0.8653], ["Hf", 0.4562, 0.0037, 0.9313], ["O", 0.421, 0.4375, 0.4845], ["O", 0.8713, 0.772, 0.4958], ["O", 0.1875, 0.4866, 0.9487], ["O", 0.0363, 0.6733, 0.9479], ["O", 0.8233, 0.2838, 0.8883], ["Hf", 0.1529, 0.1627, 0.5264], ["O", 0.2843, 0.0705, 0.9427], ["O", 0.9073, 0.0331, 0.8706], ["La", 0.6688, 0.6042, 0.782], ["O", 0.4812, 0.5388, 0.7931], ["O", 0.0899, 0.4982, 0.6873], ["O", 0.6139, 0.43, 0.5259], ["La", 0.3053, 0.6334, 0.9065], ["Hf", 0.1486, 0.1385, 0.7067], ["Hf", 0.0068, 0.4961, 0.9308], ["O", 0.414, 0.4668, 0.8888], ["O", 0.3844, 0.6599, 0.5512], ["O", 0.1787, 0.7467, 0.7141], ["Hf", 0.2723, 0.8909, 0.6875], ["O", 0.8279, 0.5749, 0.9363], ["N", 0.1996, 0.9882, 0.7372], ["Hf", 0.6856, 0.2229, 0.9305], ["O", 0.9842, 0.9778, 0.7922], ["O", 0.767, 0.1224, 0.6845], ["O", 0.0596, 0.5214, 0.505], ["O", 0.8704, 0.5814, 0.5604], ["O", 0.951, 0.7936, 0.6998], ["La", 0.5534, 0.7593, 0.6477], ["Hf", 0.8407, 0.9251, 0.5357], ["O", 0.6338, 0.1751, 0.8729], ["O", 0.1016, 0.1624, 0.8644], ["Hf", 0.8188, 0.0057, 0.8141]]}, "structure_after_r2scan": {"lattice_angstrom": [[11.336, 0.0, 0.0], [0.0, 11.336, 0.0], [0.0, 0.0, 31.135]], "sites_fractional": [["Ga", 0.0054, 0.0316, 0.447], ["Ga", 0.2564, 0.2452, 0.4518], ["Ga", 0.9832, 0.4594, 0.4577], ["Ga", 0.2655, 0.7866, 0.4655], ["Ga", 0.4655, 0.9845, 0.4608], ["Ga", 0.7584, 0.2743, 0.4475], ["Ga", 0.5195, 0.5362, 0.4556], ["Ga", 0.7442, 0.7344, 0.4572], ["As", 0.1316, 0.3774, 0.4092], ["As", 0.3771, 0.1186, 0.4071], ["As", 0.1218, 0.876, 0.413], ["As", 0.3691, 0.6419, 0.4132], ["As", 0.6201, 0.3907, 0.4081], ["As", 0.8661, 0.1337, 0.4031], ["As", 0.628, 0.8822, 0.4151], ["As", 0.874, 0.6105, 0.4126], ["Ga", 0.0049, 0.2545, 0.3628], ["Ga", 0.2447, 0.9974, 0.3639], ["Ga", 0.9988, 0.7456, 0.3669], ["Ga", 0.2562, 0.5085, 0.3655], ["Ga", 0.5007, 0.2503, 0.3641], ["Ga", 0.7449, 0.9953, 0.3635], ["Ga", 0.5034, 0.757, 0.3669], ["Ga", 0.7526, 0.5022, 0.3622], ["As", 0.125, 0.125, 0.3186], ["As", 0.375, 0.375, 0.3186], ["As", 0.125, 0.625, 0.3186], ["As", 0.375, 0.875, 0.3186], ["As", 0.625, 0.125, 0.3186], ["As", 0.875, 0.375, 0.3186], ["As", 0.625, 0.625, 0.3186], ["As", 0.875, 0.875, 0.3186], ["Ga", 0.0, 0.0, 0.2731], ["Ga", 0.25, 0.25, 0.2731], ["Ga", 0.0, 0.5, 0.2731], ["Ga", 0.25, 0.75, 0.2731], ["Ga", 0.5, 0.0, 0.2731], ["Ga", 0.75, 0.25, 0.2731], ["Ga", 0.5, 0.5, 0.2731], ["Ga", 0.75, 0.75, 0.2731], ["As", 0.125, 0.375, 0.2276], ["As", 0.375, 0.125, 0.2276], ["As", 0.125, 0.875, 0.2276], ["As", 0.375, 0.625, 0.2276], ["As", 0.625, 0.375, 0.2276], ["As", 0.875, 0.125, 0.2276], ["As", 0.625, 0.875, 0.2276], ["As", 0.875, 0.625, 0.2276], ["Ga", 0.0, 0.25, 0.1821], ["Ga", 0.25, 0.0, 0.1821], ["Ga", 0.0, 0.75, 0.1821], ["Ga", 0.25, 0.5, 0.1821], ["Ga", 0.5, 0.25, 0.1821], ["Ga", 0.75, 0.0, 0.1821], ["Ga", 0.5, 0.75, 0.1821], ["Ga", 0.75, 0.5, 0.1821], ["As", 0.125, 0.125, 0.1365], ["As", 0.375, 0.375, 0.1365], ["As", 0.125, 0.625, 0.1365], ["As", 0.375, 0.875, 0.1365], ["As", 0.625, 0.125, 0.1365], ["As", 0.875, 0.375, 0.1365], ["As", 0.625, 0.625, 0.1365], ["As", 0.875, 0.875, 0.1365], ["Ga", 0.0032, 0.9988, 0.0908], ["Ga", 0.2522, 0.2453, 0.0936], ["Ga", 0.9963, 0.5039, 0.0913], ["Ga", 0.2481, 0.7494, 0.089], ["Ga", 0.5062, 0.9968, 0.091], ["Ga", 0.748, 0.248, 0.0911], ["Ga", 0.5049, 0.4977, 0.0903], ["Ga", 0.7489, 0.7498, 0.0893], ["As", 0.1258, 0.3708, 0.0508], ["As", 0.3686, 0.1143, 0.0491], ["As", 0.1233, 0.8751, 0.0409], ["As", 0.3764, 0.6191, 0.0418], ["As", 0.6304, 0.3738, 0.0438], ["As", 0.8744, 0.1192, 0.0464], ["As", 0.6403, 0.8868, 0.0407], ["As", 0.8701, 0.6204, 0.0432], ["Ga", 0.9946, 0.2565, 0.0057], ["Ga", 0.267, 0.9833, 0.9963], ["Ga", 0.9802, 0.7622, 0.9983], ["Ga", 0.2621, 0.4634, 0.0028], ["Ga", 0.4762, 0.2567, 0.0074], ["Ga", 0.803, 0.9868, 0.9873], ["Ga", 0.472, 0.7915, 0.0095], ["Ga", 0.7798, 0.4726, 0.9903], ["La", 0.2456, 0.5902, 0.6512], ["La", 0.573, 0.0446, 0.5619], ["Hf", 0.5025, 0.1292, 0.8315], ["O", 0.4759, 0.8757, 0.5821], ["O", 0.8924, 0.6103, 0.6579], ["O", 0.6118, 0.6562, 0.4838], ["O", 0.5441, 0.7841, 0.797], ["O", 0.6707, 0.397, 0.9501], ["O", 0.3414, 0.7701, 0.6423], ["O", 0.8069, 0.1217, 0.9507], ["N", 0.3812, 0.8753, 0.9718], ["N", 0.2832, 0.2708, 0.5136], ["O", 0.1121, 0.8675, 0.639], ["Hf", 0.9556, 0.1816, 0.9067], ["Hf", 0.9652, 0.7659, 0.633], ["Hf", 0.4198, 0.4017, 0.8293], ["La", 0.6244, 0.5589, 0.9036], ["O", 0.9815, 0.0382, 0.703], ["O", 0.6644, 0.8886, 0.5246], ["O", 0.0069, 0.8009, 0.8691], ["La", 0.3374, 0.6836, 0.7725], ["O", 0.378, 0.2242, 0.8619], ["La", 0.0128, 0.055, 0.6184], ["O", 0.2362, 0.6385, 0.8431], ["La", 0.1126, 0.9733, 0.8484], ["O", 0.4195, 0.8437, 0.7222], ["O", 0.2348, 0.4266, 0.6022], ["O", 0.4877, 0.0706, 0.7676], ["Hf", 0.5654, 0.9178, 0.7538], ["O", 0.0828, 0.6518, 0.5939], ["O", 0.888, 0.3374, 0.4783], ["O", 0.856, 0.3668, 0.6636], ["O", 0.8042, 0.3506, 0.5756], ["O", 0.3235, 0.5309, 0.7159], ["Hf", 0.9822, 0.6199, 0.7239], ["La", 0.2582, 0.8398, 0.5727], ["La", 0.4863, 0.266, 0.7296], ["O", 0.4977, 0.2451, 0.5723], ["O", 0.0173, 0.2384, 0.5589], ["O", 0.6895, 0.2246, 0.4993], ["O", 0.7333, 0.7487, 0.8741], ["Hf", 0.0543, 0.8817, 0.7471], ["N", 0.8762, 0.857, 0.9636], ["O", 0.6319, 0.6384, 0.7045], ["O", 0.6358, 0.9813, 0.8268], ["O", 0.2796, 0.2759, 0.7027], ["Hf", 0.7412, 0.5116, 0.6821], ["O", 0.6293, 0.9119, 0.6905], ["O", 0.8711, 0.3621, 0.7998], ["O", 0.6625, 0.3663, 0.7095], ["O", 0.0504, 0.3507, 0.9021], ["Hf", 0.505, 0.2919, 0.5121], ["La", 0.0608, 0.3646, 0.8253], ["O", 0.6806, 0.4785, 0.8425], ["N", 0.7901, 0.0814, 0.5716], ["O", 0.4878, 0.713, 0.8918], ["O", 0.8395, 0.8932, 0.6354], ["O", 0.6082, 0.9288, 0.9238], ["O", 0.0747, 0.2713, 0.747], ["O", 0.1622, 0.7425, 0.5112], ["O", 0.0815, 0.2199, 0.6495], ["O", 0.9189, 0.388, 0.9771], ["La", 0.8674, 0.2669, 0.7301], ["O", 0.432, 0.9756, 0.8706], ["O", 0.16, 0.8187, 0.8], ["O", 0.4947, 0.2089, 0.6589], ["O", 0.9329, 0.0437, 0.5017], ["O", 0.0559, 0.1754, 0.9597], ["O", 0.7562, 0.9216, 0.758], ["La", 0.2483, 0.267, 0.92], ["La", 0.3193, 0.2324, 0.6235], ["La", 0.2607, 0.4987, 0.5297], ["O", 0.7747, 0.1616, 0.7925], ["O", 0.1911, 0.0446, 0.5685], ["Hf", 0.7266, 0.3085, 0.8308], ["O", 0.9973, 0.5604, 0.8699], ["La", 0.9963, 0.4175, 0.6158], ["O", 0.8372, 0.5329, 0.7382], ["O", 0.0894, 0.5418, 0.7736], ["N", 0.3938, 0.8622, 0.493], ["Hf", 0.8443, 0.2236, 0.5353], ["O", 0.9626, 0.8407, 0.5688], ["O", 0.3621, 0.3483, 0.9811], ["O", 0.6531, 0.4767, 0.6266], ["O", 0.6241, 0.6784, 0.5794], ["O", 0.2559, 0.0541, 0.6587], ["O", 0.1324, 0.1258, 0.4642], ["Hf", 0.5216, 0.7568, 0.5332], ["O", 0.957, 0.7277, 0.777], ["O", 0.5319, 0.1633, 0.9594], ["Hf", 0.7042, 0.5201, 0.5677], ["La", 0.6805, 0.2587, 0.6346], ["N", 0.5509, 0.2905, 0.8039], ["Hf", 0.8063, 0.9575, 0.6947], ["Hf", 0.8847, 0.7481, 0.9122], ["O", 0.4937, 0.1099, 0.4981], ["Hf", 0.0656, 0.676, 0.8249], ["N", 0.2696, 0.3825, 0.7963], ["Hf", 0.9957, 0.6792, 0.5332], ["Hf", 0.2023, 0.4132, 0.7374], ["Hf", 0.5803, 0.8484, 0.8677], ["Hf", 0.4543, 0.0085, 0.9336], ["O", 0.4177, 0.4359, 0.484], ["O", 0.8674, 0.7731, 0.4963], ["O", 0.1842, 0.4904, 0.9504], ["O", 0.0357, 0.679, 0.9487], ["O", 0.8204, 0.2878, 0.8883], ["Hf", 0.1476, 0.1628, 0.5262], ["O", 0.2823, 0.075, 0.9454], ["O", 0.9016, 0.0379, 0.8712], ["La", 0.6666, 0.6113, 0.7821], ["O", 0.4785, 0.5446, 0.795], ["O", 0.0882, 0.4993, 0.6886], ["O", 0.6091, 0.4344, 0.5265], ["La", 0.3041, 0.6374, 0.9089], ["Hf", 0.1479, 0.1409, 0.7074], ["Hf", 0.0044, 0.5011, 0.9318], ["O", 0.4148, 0.4723, 0.89], ["O", 0.3792, 0.6601, 0.55], ["O", 0.171, 0.7479, 0.714], ["Hf", 0.2678, 0.8913, 0.6882], ["O", 0.8259, 0.5811, 0.9375], ["N", 0.1961, 0.9895, 0.7375], ["Hf", 0.6823, 0.2295, 0.9311], ["O", 0.9784, 0.9836, 0.7926], ["O", 0.7663, 0.1243, 0.6841], ["O", 0.0563, 0.5249, 0.5052], ["O", 0.8686, 0.5838, 0.5615], ["O", 0.9441, 0.798, 0.7004], ["La", 0.5499, 0.7629, 0.649], ["Hf", 0.8359, 0.9282, 0.5358], ["O", 0.6284, 0.184, 0.8739], ["O", 0.0983, 0.1674, 0.8655], ["Hf", 0.8129, 0.0099, 0.8147]]}, "definitions": "The barrier for holes is the channel's valence edge less the insulator's, and that for electrons is the insulator's conduction edge less the channel's. By our own rule, the glass's valence edge passes over one filled level for every 20 anions, which in oxides usually puts it 0.2 to 0.7 eV under the highest, and with nitrogen can put it further. Its conduction edge passes over up to as many empty levels that are spread over fewer than ten atoms.", "run_times": ["r²SCAN and HSE06 on the channel's crystal in our DFT code (8 atoms): 46 s on 16 vCPUs (Intel Xeon).", "melt, quench and vibrations of the glass with PET-MAD, 6 runs (95 atoms): 2,082 to 2,188 s each on 4 vCPUs (AMD EPYC).", "r²SCAN relaxation of the glass in our DFT code, 6 runs (95 atoms): 188 to 1,425 s each on 16 vCPUs (AMD EPYC, Intel Xeon).", "levels of the glass in our DFT code, once with HSE06 and twice with dielectric-dependent PBE0, 6 runs (95 atoms): 432 to 1,003 s each on 16 vCPUs (AMD EPYC, Intel Xeon).", "melt and quench of the insulator on the channel with PET-MAD, 10 runs (222 atoms): 527 to 1,521 s each on 16 vCPUs (AMD EPYC, Intel Xeon).", "r²SCAN relaxation of the stack in our DFT code, 10 runs (222 atoms): 292 to 665 s each on 16 vCPUs (AMD EPYC, Intel Xeon)."]}